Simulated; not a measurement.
{"material": "amorphous Hf₇₈Zr₁₇Al₅ oxynitride with 37% N", "family": "amorphous high-κ oxides", "design": {"base": "Hf", "second": "Al", "second_percent": 5, "third": "Zr", "third_percent": 17, "fourth": null, "fourth_percent": 0, "nitrogen": 37}, "nominal_atomic_percent": {"Al": 1.88, "Hf": 29.25, "N": 23.12, "O": 39.38, "Zr": 6.38}, "method": "One cell of this glass, which learned potentials quenched from the melt and DFT then relaxed. One cell's values scatter about the glass's. Springs kept the hot anions from pairing. So fast a quench leaves more disorder than a real glass has, and the composition may really crystallise or unmix. VASP then calculated the cells in r²SCAN+rVV10 at one k-point, without spin. A cell counts as relaxed if no force is over 0.15 eV/Å. A learned potential proposes how the ions follow a strain or a field, and directions in which it slides are pinned. That can leave one cell's modulus a fifth too high. The moduli are Voigt's averages, an upper bound. Neighbours are counted within 1.32 times the cation's usual distance to its three nearest anions, and their means are over the cations. The mean bond length averages each kind of bond's median. The formation energy is from the elements' crystals and molecules, whose runs had their own cutoff and k-meshes, with no correction. The electrons' responses are plain r²SCAN's. The spectrum is of independent electrons on a finer mesh, with the empty bands raised by HSE06's shift. Tauc's line is fitted where α is 30,000 to 200,000 per cm, and no gap is given where it ends well below the cells' lowest transitions. The index is at 633 nm, from ε∞ in a finite field, with that spectrum's dispersion.", "check_against_measurements": {"summary": "Against measurements on dense films and bulk glasses of oxides and oxynitrides, this method's mean error, and its root-mean-square error in a change, were: density 1% low and 5% (45 cases); Young's modulus 18% low and 21% (29 cases); index 1% high and 3% (34 cases); dielectric constant κ 3% low and 37% (76 cases); Tauc gap 13% low and 23% (31 cases, and 1 with no value). Over amorphous materials of all sorts, they were 1% high and 2% for 50 bond lengths, and 1% high and 13% for 53 coordination numbers. No formation energy or thermal conductivity was compared.", "properties": {"density": {"bar": "met", "least_change_taken_as_resolved": "12%"}, "Young's modulus": {"bar": "missed, with an error in a change of 21% (23% among films), against a bar of 11% and 64% for predicting no change", "least_change_taken_as_resolved": "26%"}, "refractive index": {"bar": "missed, with an error in a change of 4.1% among films, against a bar of 3.5% and 19% for predicting no change", "least_change_taken_as_resolved": "7%"}, "dielectric constant κ": {"bar": "missed, with an error in a change of 37% (45% among films), against a bar of 15% and 90% for predicting no change", "least_change_taken_as_resolved": "57%"}, "Tauc gap": {"bar": "missed, with an error in a change of 23%, against a bar of 9% and 39% for predicting no change", "least_change_taken_as_resolved": "26%"}, "mean bond length": {"bar": "missed, with an error in a change of 2.7% among films, against a bar of 2% and 22% for predicting no change", "least_change_taken_as_resolved": "4%"}, "mean coordination number": {"bar": "missed, with an error in a change of 13% (15% among films), against a bar of 10% and 69% for predicting no change", "least_change_taken_as_resolved": "17%"}}}, "atoms_in_the_cell": {"Al": 2, "Hf": 28, "N": 22, "O": 38, "Zr": 6}, "density_g_per_cm3": 9.029, "youngs_modulus_gpa": 152.861, "mean_coordination": 5.917, "mean_bond_length_angstrom": 2.126, "formation_energy_ev_per_atom": -2.92, "static_dielectric_constant": 24.001, "refractive_index": 2.384, "tauc_gap_ev": 3.691, "bulk_modulus_gpa": 122.894, "shear_modulus_gpa": 59.125, "electronic_dielectric_constant": 5.385, "hse06_gap_between_levels_at_gamma_ev": 3.553, "failures": [], "structure_from_the_learned_potential": {"cubic_cell_side_angstrom": 10.599, "positions_angstrom": {"Al": [[4.529, 1.258, 2.532], [2.806, 3.202, 1.157]], "Hf": [[9.852, 7.355, 2.773], [6.831, 1.206, 10.392], [10.01, 9.472, 0.166], [1.424, 9.69, 8.015], [6.808, 1.857, 7.351], [4.079, 4.164, 6.956], [5.189, 7.182, 7.956], [2.176, 1.647, 5.424], [6.898, 4.548, 8.867], [1.611, 3.455, 8.777], [4.257, 9.053, 0.198], [1.952, 0.697, 0.113], [10.587, 4.665, 6.339], [4.375, 4.609, 3.653], [9.077, 2.601, 4.751], [7.031, 4.539, 2.038], [8.853, 7.244, 8.308], [9.901, 4.726, 0.444], [4.024, 1.069, 8.411], [1.615, 6.613, 8.612], [1.24, 4.217, 3.503], [10.504, 9.33, 5.384], [10.056, 1.721, 1.61], [2.013, 6.732, 1.559], [2.159, 9.887, 2.967], [6.893, 5.202, 5.608], [4.524, 10.095, 5.525], [5.103, 7.794, 3.149]], "N": [[6.235, 1.131, 1.867], [6.266, 3.789, 6.907], [0.435, 2.94, 4.978], [3.35, 8.279, 2.017], [3.592, 0.648, 4.042], [0.254, 5.535, 2.184], [2.953, 10.029, 9.436], [8.386, 5.786, 9.917], [4.51, 5.623, 5.53], [2.858, 2.415, 10.101], [5.244, 0.918, 6.706], [1.297, 2.736, 2.073], [0.352, 0.235, 9.449], [4.769, 5.199, 8.657], [8.632, 0.483, 0.649], [5.536, 7.492, 9.978], [2.103, 5.047, 7.315], [2.854, 2.452, 7.346], [5.384, 5.963, 2.158], [8.788, 4.551, 5.298], [7.156, 6.51, 7.302], [0.684, 10.528, 1.598]], "O": [[0.908, 8.26, 3.678], [7.794, 0.483, 8.584], [4.198, 2.991, 2.259], [8.207, 6.164, 2.025], [6.168, 4.244, 0.232], [3.503, 0.218, 1.446], [0.106, 0.187, 6.9], [6.37, 3.985, 3.855], [3.034, 3.434, 4.687], [8.783, 3.485, 1.743], [0.825, 5.811, 4.959], [8.554, 1.638, 6.34], [5.567, 2.258, 9.051], [8.934, 1.169, 3.311], [8.359, 8.558, 9.766], [5.49, 10.434, 9.977], [2.956, 4.945, 1.037], [2.868, 7.097, 10.263], [8.67, 8.665, 1.696], [8.974, 8.647, 6.783], [5.671, 8.772, 6.754], [6.076, 8.8, 1.682], [8.019, 2.891, 9.054], [10.564, 3.09, 7.713], [10.305, 6.085, 7.714], [6.222, 9.59, 4.232], [3.704, 8.304, 4.676], [0.339, 7.823, 1.075], [8.931, 8.712, 4.218], [2.752, 5.853, 3.422], [0.978, 5.152, 9.903], [1.157, 8.202, 6.434], [6.719, 6.95, 4.42], [2.836, 10.482, 6.683], [10.425, 2.8, 10.332], [1.029, 0.148, 4.484], [0.335, 8.208, 9.03], [3.221, 7.512, 7.561]], "Zr": [[2.585, 6.778, 5.521], [7.365, 7.46, 0.521], [9.596, 1.422, 8.463], [7.32, 8.392, 5.631], [4.589, 5.678, 0.081], [7.549, 10.395, 2.504]]}}, "structure_relaxed_by_dft": {"cubic_cell_side_angstrom": 10.621, "positions_angstrom": {"Al": [[4.536, 1.276, 2.527], [2.814, 3.228, 1.157]], "Hf": [[9.86, 7.366, 2.766], [6.843, 1.236, 10.411], [10.04, 9.479, 0.152], [1.447, 9.702, 8.014], [6.837, 1.881, 7.35], [4.095, 4.151, 6.995], [5.188, 7.195, 7.976], [2.161, 1.649, 5.442], [6.942, 4.564, 8.89], [1.593, 3.459, 8.811], [4.263, 9.083, 0.19], [1.951, 0.726, 0.119], [10.607, 4.673, 6.359], [4.384, 4.607, 3.696], [9.061, 2.625, 4.715], [7.034, 4.541, 2.056], [8.9, 7.283, 8.315], [9.917, 4.742, 0.476], [4.056, 1.061, 8.435], [1.612, 6.626, 8.672], [1.258, 4.219, 3.506], [10.522, 9.341, 5.366], [10.067, 1.715, 1.618], [2.015, 6.767, 1.583], [2.17, 9.913, 2.97], [6.918, 5.219, 5.625], [4.536, 10.124, 5.523], [5.108, 7.822, 3.155]], "N": [[6.25, 1.156, 1.862], [6.272, 3.819, 6.939], [0.402, 2.942, 4.965], [3.37, 8.312, 2.023], [3.599, 0.662, 4.043], [0.261, 5.552, 2.215], [2.961, 10.063, 9.456], [8.412, 5.815, 9.913], [4.507, 5.632, 5.572], [2.876, 2.442, 10.124], [5.278, 0.905, 6.736], [1.31, 2.73, 2.08], [0.367, 0.246, 9.449], [4.795, 5.223, 8.685], [8.639, 0.469, 0.674], [5.525, 7.504, 10.002], [2.113, 5.046, 7.382], [2.842, 2.44, 7.382], [5.404, 5.965, 2.166], [8.815, 4.579, 5.321], [7.183, 6.561, 7.293], [0.68, 10.528, 1.585]], "O": [[0.909, 8.267, 3.653], [7.818, 0.509, 8.604], [4.201, 3.021, 2.27], [8.258, 6.141, 1.969], [6.217, 4.264, 0.233], [3.492, 0.231, 1.452], [0.123, 0.184, 6.886], [6.379, 3.996, 3.881], [3.03, 3.42, 4.709], [8.816, 3.483, 1.827], [0.872, 5.796, 4.993], [8.568, 1.632, 6.3], [5.593, 2.273, 9.056], [8.967, 1.123, 3.331], [8.376, 8.576, 9.779], [5.499, 10.478, 9.996], [2.94, 4.971, 1.032], [2.867, 7.126, 10.313], [8.68, 8.678, 1.693], [8.991, 8.693, 6.788], [5.644, 8.773, 6.752], [6.086, 8.812, 1.681], [8.058, 2.918, 9.048], [10.586, 3.091, 7.721], [10.349, 6.107, 7.724], [6.23, 9.602, 4.244], [3.704, 8.326, 4.693], [0.316, 7.811, 1.051], [8.947, 8.657, 4.235], [2.78, 5.851, 3.425], [0.95, 5.168, 9.948], [1.153, 8.227, 6.42], [6.69, 6.953, 4.435], [2.86, 10.511, 6.696], [10.445, 2.793, 10.383], [1.048, 0.135, 4.489], [0.331, 8.237, 9.035], [3.199, 7.542, 7.608]], "Zr": [[2.595, 6.803, 5.556], [7.386, 7.486, 0.511], [9.628, 1.397, 8.416], [7.321, 8.39, 5.667], [4.594, 5.675, 0.091], [7.568, 10.411, 2.499]]}}, "run_times": ["melt and quench on the learned potential PET-MAD-S 1.6 (with VASP's single points, to correct its pressure), 6 runs (96 to 101 atoms): 5,784 to 6,313 s each on 4 vCPUs (AMD EPYC).", "r²SCAN+rVV10 relaxation in VASP, 6 runs (96 to 101 atoms): 322 to 979 s each on 16 vCPUs (AMD EPYC, Intel Xeon).", "r²SCAN response to a field in VASP, 4 runs (96 to 101 atoms): 1,564 to 2,293 s each on 16 vCPUs (AMD EPYC).", "r²SCAN+rVV10 force constants in VASP, 4 runs (96 to 101 atoms): 599 to 1,099 s each on 16 vCPUs (AMD EPYC).", "r²SCAN+rVV10 elastic constants in VASP, 6 runs (96 to 101 atoms): 812 to 1,261 s each on 16 vCPUs (AMD EPYC, Intel Xeon).", "HSE06 levels in VASP, 4 runs (96 to 101 atoms): 197 to 337 s each on 16 vCPUs (AMD EPYC, Intel Xeon).", "r²SCAN optical spectrum in VASP, 4 runs (96 to 101 atoms): 424 to 893 s each on 16 vCPUs (AMD EPYC, Intel Xeon)."]}